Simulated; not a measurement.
{"formula": "Pb4Zr3TiO12", "space_group": "P1", "property": "point defect", "of": {"defect": "Zr vacancy", "site": ["Zr", "1a", 0.1369, 0.6946, 0.3721]}, "method": {"name": "r²SCAN supercell at one k-point, searched from several starting structures in PBEsol, corrected for its size, and set against HSE06's band edges", "program": "VASP 6.6.1, with our DFT code for the band edges and the permittivity, and pydefect 0.10.1 for the correction", "known_error": "This sort of defect wasn't checked systematically, but donors' levels deeper than 0.1 eV were 0.4 eV from measured ones on average, and anion vacancies' 0.6 eV; formation energies were 0.5 eV off for Schottky and Frenkel pairs, nearly all in halides, and a like calculation of neutral oxygen vacancies was 0.8 eV off."}, "notes": ["The remaining notes are on the crystal's structure and ground state.", "In a wide-gap oxide of Ti, V, Nb, Ta, Mo or W, the gap in r²SCAN is typically 0 to 15% below the measured edge of absorption, by our tests.", "With spin–orbit coupling a gap in r²SCAN is usually too narrow, so it needn't be nearer the real one than the gap without."], "caution": "Some of these results are doubtful; see the notes after them.", "structure": {"cell": {"a": 5.81, "b": 5.876, "c": 10.075, "alpha": 73.4, "beta": 90.15, "gamma": 60.12}, "sites": [["Pb", "1a", 0, 0, 0], ["Pb", "1a", 0.2376, 0.5019, 0.7444], ["Pb", "1a", 0.4798, 0.0087, 0.476], ["Pb", "1a", 0.7277, 0.5178, 0.2364], ["Zr", "1a", 0.1369, 0.6946, 0.3721], ["Zr", "1a", 0.6442, 0.6903, 0.8777], ["Zr", "1a", 0.892, 0.1885, 0.6255], ["Ti", "1a", 0.3901, 0.1994, 0.1219], ["O", "1a", 0.0122, 0.8871, 0.5159], ["O", "1a", 0.0321, 0.3847, 0.0228], ["O", "1a", 0.0361, 0.3901, 0.4848], ["O", "1a", 0.2971, 0.8864, 0.7402], ["O", "1a", 0.3059, 0.9024, 0.2602], ["O", "1a", 0.3111, 0.3876, 0.2541], ["O", "1a", 0.5038, 0.9061, 0.0148], ["O", "1a", 0.5144, 0.39, 0.5116], ["O", "1a", 0.5263, 0.3901, -0.0004], ["O", "1a", 0.7748, 0.9036, 0.2382], ["O", "1a", 0.8227, 0.8853, 0.7706], ["O", "1a", 0.82, 0.3858, 0.7708]], "relaxed_in": "r²SCAN", "starting_structure": "a calculated one from the Materials Project"}, "values": {"host_band_gap_eV": 3.97, "stable_charges": null, "transition_levels": [{"charges": "+4/+2", "above_valence_band_eV": null, "below_conduction_band_eV": null}, {"charges": "+2/+1", "above_valence_band_eV": null, "below_conduction_band_eV": null}, {"charges": "+1/-1", "above_valence_band_eV": null, "below_conduction_band_eV": null}, {"charges": "-1/-2", "above_valence_band_eV": null, "below_conduction_band_eV": null}, {"charges": "-2/-4", "above_valence_band_eV": null, "below_conduction_band_eV": null}], "formation_energy_with_fermi_level_at_valence_band_top_eV": {"+4": 2.06, "+3": 2.9, "+2": null, "+1": 3.9, "0": null, "-1": null, "-2": null, "-4": 7.88}, "formation_energy_with_fermi_level_in_mid_gap_eV": -0.06, "growth_for_these_energies": {"favours_the_defect": "most", "chemical_potentials_from_elements_at_0_K_eV": {"Zr": -9.03}, "in_equilibrium_with": ["the phases into which the crystal would decompose, in its place", "O₂ gas at 1000 K and 1 bar", "solid ZrO₂ from the Materials Project"]}, "opposite_growth": {"chemical_potentials_from_elements_at_0_K_eV": {"Zr": -6.24}, "in_equilibrium_with": ["the phases into which the crystal would decompose, in its place", "elemental Pb", "solid PbO from the Materials Project", "solid ZrO₂ from the Materials Project"], "adds_to_formation_energy_eV": 2.79}, "unpaired_electrons": {"+4": 0, "+2": 0, "+1": 1, "-1": null, "-2": null, "-4": 0}}, "ground_state": {"method": "r²SCAN", "program": "our DFT code", "energy_above_hull_meV_per_atom": 35, "magnetic_order": "none"}, "notes_on_the_results": {"notes": ["Charges from +4 to −4 were calculated, in a supercell of 60 atoms whose images lie 10.1 Å apart. There, at one mean-value k-point, away from Γ, VASP relaxed 67 defect structures with PBEsol, and then, with r²SCAN, the best at each charge that the defect held. A relaxation stops, often at its first step in the second functional, once it is predicted to gain under 4 meV more in the first or 8 meV in the second, and that gain is counted. One that runs out of steps may have up to 50 meV left. The size correction (after Kumagai and Oba) uses a static permittivity of 36 to 136 by axis. Of three sites it is on the one that is lowest at a charge of −4, by 0.41 and 0.74 eV in PBEsol. Its other charges were started only there, and on another site its levels may differ.", "Aligned by the mean electrostatic potential, HSE06's valence-band top lies 0.44 eV below r²SCAN's, and its conduction-band bottom 0.37 eV above r²SCAN's, whose gap is 3.17 eV with the supercell's settings. These values leave out spin–orbit coupling, which narrows the ground state's gap by 0.10 eV. Unless it is said below, a deep level stays put while those edges move, so its depth changes by that edge's shift.", "At a charge of −4, its 6 nearest O (at first 2.01 to 2.26 Å away) move about 0.1 Å outwards. At a charge of −1, with one unpaired electron and 86% of the atoms' spin on two O, one O atom nearby moves 1.5 Å, and then has 1 O at 1.35 Å. At a charge of +1, with one unpaired electron and 85% of the atoms' spin on three O, one O atom nearby moves 1.9 Å, into the empty site, and then has 2 O at 1.36 Å. At a charge of +4, one O atom nearby moves 1.8 Å, and then has 2 O at 1.37 to 1.44 Å, while one other O atom moves 1.5 Å.", "At a charge of −2 it or the atoms near it can rearrange, but the best such structure that was found misses being stable by 0.15 eV where it comes nearest: its 6 nearest O (at first 2.01 to 2.26 Å away) move about 0.15 Å outwards.", "These energies put the crystal 35 meV per atom above its competing phases of other formulas, so it is taken as level with them, which narrows the chemical potentials' range or fixes them.", "At a charge of +4, +2, 0 and −2 at least one starting structure didn't settle, or rearranged the whole cell, and is left out. At a charge of −2 or above, the vacancy's holes can bond the anions around it in many ways. So further starting structures brought those anions together, or moved one towards the empty site. The most promising new structures, if any, were also relaxed in r²SCAN, and count where it finds them clearly lower. A still lower one isn't ruled out.", "Where this defect's charge is +4, +3, +2 or +1, an atom has left its site, or a carrier lies some way off, so the defect has no clear centre. The size correction's point charge is then put at whichever of several places, among the defect's parts, makes the correction largest. One point charge describes so extended a defect only roughly, so those energies and their levels are less sure.", "The closed shell at a charge of +2 came out unstable beside a stable open one, from whose structure it wasn't started. So a lower form or spin of it may have been missed, and its energy and levels aren't settled. The closed shell at a charge of −2 came out unstable beside a stable open one, from whose structure it wasn't started. So a lower form or spin of it may have been missed, and its energy and levels aren't settled.", "These numbers aren't settled, and are only for information. The charges that came out stable are +4, +1, −1 and −4.", "With the Fermi level at the valence-band top, the formation energy is 7.36 eV at a charge of −3. By these runs that charge is never stable.", "O₂ is taken as no richer than at 1000 K and 1 bar, and all else is at 0 K. With the Fermi level near enough to the conduction-band bottom its energy is below zero, so it would form until it had pushed the Fermi level back.", "The size correction reaches 1.7 eV, so the energy at a charge of −4 is less sure. Its structure at a charge of +2 isn't described here, and may differ by bonds that are broken or made. Only the nearest neighbours are listed, so longer bonds may be left out. In such a compound of Pb and Ti, HSE06's gap may be too wide as well as too narrow, and the levels' depths err with it. The edges' error also passes into the formation energies of charged states, and of those with a shallow or localised carrier.", "Another form of this crystal is 4 meV per atom lower, so this one may be unstable to a distortion that this supercell can't hold.", "Separate calculations, on this crystal or similar ones, suggest that, at a charge of 0, −1 or −2, the vacancy may have a lower structure than this search found, in which an atom of another element has left its own site for the empty one. So the values that this is estimated to change most aren't given, and others may be off by some tenths of an eV. The other values and notes are for the structures that were found, which may persist behind a barrier that wasn't calculated."]}, "run_times": {"this_property": ["Our DFT code, r²SCAN single point (20 atoms, 32 k-points): 38 s on 4 vCPUs (Intel Xeon).", "Our DFT code, HSE06 single point with band energies (20 atoms, 24 k-points, bands at 3 k-points): 2.1 min on 16 vCPUs (AMD EPYC).", "Our DFT code, r²SCAN single point with band energies (20 atoms, 75 k-points, bands at 4 k-points): 14 s on 16 vCPUs (AMD EPYC).", "Our DFT code, r²SCAN DFPT Γ-point phonons, permittivity and Born charges with their ground state (20 atoms, 32 k-points, further k-points of its own for the field's response): 1.8 min on 16 vCPUs (AMD EPYC).", "Our DFT code, r²SCAN DFPT Γ-point phonons with their ground state (20 atoms, 140 k-points): 4.0 min on 16 vCPUs (AMD EPYC).", "pydefect, finite-size charge corrections, 72 runs: 2 to 5 s each on 4 vCPUs, summing to 2.8 min.", "Its runs, timed or not, include those on the perfect crystal, and any on an element, but not those behind its hull of competing phases."]}}